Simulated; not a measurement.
{"material": "amorphous Ta₀.₈Hf₀.₂O₂.₄ on monolayer WSe₂", "family": "amorphous insulators on monolayer channels", "design": {"channel": "WSe2", "host": "Ta", "guest": "Hf", "share": 0.2, "nitrogen": 0}, "what": "one periodic stack of amorphous Ta₀.₈Hf₀.₂O₂.₄ and monolayer WSe₂, with two interfaces", "formula": "Hf7Ta28W12H8O88Se24", "method": "A stack is periodic, with one perfect trigonal prismatic sheet of 12 formula units between the two faces of a film of the insulator. The film was melted and quenched alone by the learned potential PET-MAD, with every mass set to 25 u, and four hydrogens on each face, which extra anions balance (two H₂O in an oxide). Restraints kept it within 21 Å, the anions apart, and each hydrogen on an anion near its face. That potential, with D3's dispersion, laid the sheet on the film and set the stack's height. Then r²SCAN+rVV10 relaxed its atoms for up to about eight steps at Γ, and r²SCAN at one other k-point lined up the sheet and the film's middle by the potentials at their atoms. The insulator's edges are medians over 6 cells of the glass alone, which PET-MAD quenched and r²SCAN relaxed. They are from PBE0 with 1/ε∞ of exact exchange, in one snapshot of PET-MAD's zero-point and 300 K vibrations. The sheet is cut from the 2H crystal, as r²SCAN+rVV10 relaxes that. Its edges are the free sheet's in HSE06, each moved as spin–orbit coupling moves r²SCAN's. The code is our DFT code, but for the crystal, the spin–orbit shifts and the glass's ε∞, which are VASP's.", "check_against_measurements": {"summary": "This method failed its check, against 20 barriers for holes by photoemission on MoS₂ and WS₂ of one or more layers. A change of insulator was 1.31 eV off (root mean square), where 0.5 was allowed and predicting no change gives 1.28. The values were 1.0 eV off, and the worst, one each of TiO₂ and ZnO, 2.5 eV. Three changes of channel on silica were 0.95 eV off, against 0.57. Six conduction edges by internal photoemission were from 0.4 eV too low to 1.4 eV too high. These figures are from before hydrogen was tethered to the anions in the melt. The channel's gap, which the barrier for electrons subtracts, is unchecked, as are the density, the permittivity and the bonds.", "properties": {}}, "caveats": ["The barriers rest on the dipoles of the film's faces, which the potential and the assumed amount of hydrogen set, and the standard errors leave that out. The potential feels no long-range field, and nothing keeps a film unpolarised. So a stack's barriers are for the film's middle, between faces whose own can differ by 2 eV. An insulator that is grown on a sheet may meet it quite differently, and its screening of the sheet's gap isn't included.", "A stack has a gap if r²SCAN gives it over 0.3 eV at its one k-point. The others are averaged in, and the mean is unsound if they are the majority.", "By our own rule, a cell is partly crystallised if its cations' strongest Bragg peak is over half a perfect crystal's. Glassy ones have 0.15 to 0.4 of it, and some lie between.", "The hybrid's gaps of these glasses can miss those of real films by about 2 eV either way. Silica's is 9.9 eV against a measured 8.9 (Afanas'ev and Stesmans, 2000).", "The quick quench leaves defects in some films, such as molecules of water, or silicon with under four anions."], "this_stack": {"electron_barrier_ev": 0.234, "hole_barrier_ev": 3.757, "r2scan_gap_at_one_k_point_ev": 1.568}, "mean_of_all_stacks": {"electron_barrier_ev": 0.631, "hole_barrier_ev": 3.361, "percent_with_a_gap": 100.0}, "partly_crystallised": false, "strongest_bragg_peak_of_the_cations": 0.233, "closest_pair_across_without_hydrogen": {"atoms": "Se–O", "angstrom": 2.95}, "hydrogens_on_no_anion": 0, "quench_ps": 13.8, "structure_from_learned_potential": {"lattice_angstrom": [[11.424, 0.0, 0.0], [-5.712, 9.894, 0.0], [0.0, 0.0, 25.374]], "sites_fractional": [["W", 0.2079, 0.6591, 0.0663], ["Se", 0.8743, 0.3263, 0.0001], ["Se", 0.8736, 0.3253, 0.131], ["W", 0.3748, 0.9938, 0.0657], ["Se", 0.042, 0.6584, 0.0012], ["Se", 0.0406, 0.6593, 0.1316], ["W", 0.208, 0.1592, 0.065], ["Se", 0.8749, 0.8262, 0.0002], ["Se", 0.8739, 0.8261, 0.1309], ["W", 0.3742, 0.4922, 0.0649], ["Se", 0.041, 0.1595, 0.9997], ["Se", 0.0416, 0.1595, 0.1306], ["W", 0.5421, 0.8262, 0.0654], ["Se", 0.2072, 0.4934, 0.9999], ["Se", 0.2073, 0.4916, 0.1306], ["W", 0.5415, 0.3264, 0.0645], ["Se", 0.2071, 0.9911, 0.9999], ["Se", 0.2075, 0.9931, 0.131], ["W", 0.7077, 0.6596, 0.0651], ["Se", 0.374, 0.3257, 0.999], ["Se", 0.3753, 0.3255, 0.1296], ["W", 0.8745, 0.9925, 0.0651], ["Se", 0.541, 0.6596, 0.9994], ["Se", 0.5405, 0.6581, 0.1303], ["W", 0.7074, 0.1594, 0.0652], ["Se", 0.3748, 0.8262, 0.0008], ["Se", 0.3758, 0.8273, 0.1312], ["W", 0.8741, 0.4924, 0.0658], ["Se", 0.5406, 0.1591, 0.9998], ["Se", 0.5414, 0.161, 0.1306], ["W", 0.0406, 0.8255, 0.0657], ["Se", 0.7092, 0.4937, 0.9995], ["Se", 0.7068, 0.4926, 0.1307], ["W", 0.0406, 0.3259, 0.0653], ["Se", 0.7078, 0.9927, 0.9997], ["Se", 0.7091, 0.9931, 0.1301], ["Ta", 0.2214, 0.7998, 0.3306], ["Ta", 0.9567, 0.7363, 0.8369], ["O", 0.2713, 0.9475, 0.3727], ["O", 0.0251, 0.5149, 0.4082], ["O", 0.8468, 0.7133, 0.2696], ["O", 0.2489, 0.9941, 0.4864], ["O", 0.3933, 0.5372, 0.757], ["O", 0.54, 0.1443, 0.6738], ["Ta", 0.0343, 0.3193, 0.8229], ["Ta", 0.9555, 0.4422, 0.4749], ["O", 0.0235, 0.5431, 0.6618], ["Ta", 0.2843, 0.0024, 0.7635], ["O", 0.2436, 0.6649, 0.3628], ["O", 0.0029, 0.3483, 0.7558], ["O", 0.1946, 0.2225, 0.4444], ["Ta", 0.3346, 0.3478, 0.7726], ["O", 0.7102, 0.0532, 0.7895], ["Ta", 0.572, 0.4156, 0.5687], ["O", 0.9859, 0.5992, 0.5106], ["O", 0.6288, 0.3099, 0.8477], ["O", 0.5484, 0.8937, 0.7077], ["Hf", 0.1743, 0.8247, 0.529], ["Ta", 0.1827, 0.2611, 0.6373], ["Ta", 0.5024, 0.7255, 0.7477], ["O", 0.5545, 0.6767, 0.6758], ["O", 0.5168, 0.7969, 0.5551], ["O", 0.3287, 0.5536, 0.5429], ["Ta", 0.8319, 0.9678, 0.7918], ["O", 0.6451, 0.0873, 0.3804], ["O", 0.9186, 0.876, 0.8169], ["Ta", 0.1769, 0.4838, 0.3943], ["O", 0.6545, 0.7914, 0.7891], ["O", 0.0695, 0.0135, 0.3897], ["O", 0.4465, 0.4505, 0.8541], ["O", 0.5884, 0.0673, 0.4893], ["O", 0.8888, 0.0002, 0.7245], ["O", 0.2776, 0.4661, 0.3354], ["Ta", 0.9917, 0.1202, 0.401], ["O", 0.8376, 0.0477, 0.4471], ["O", 0.2581, 0.3556, 0.2301], ["Hf", 0.6855, 0.928, 0.3852], ["O", 0.589, 0.6046, 0.5856], ["O", 0.3884, 0.7521, 0.7938], ["O", 0.2644, 0.7682, 0.8826], ["O", 0.0384, 0.0454, 0.6332], ["O", 0.1873, 0.2533, 0.5627], ["O", 0.0634, 0.8106, 0.6627], ["O", 0.6539, 0.8161, 0.2479], ["O", 0.3808, 0.6562, 0.2402], ["Ta", 0.1994, 0.6783, 0.8156], ["Ta", 0.9244, 0.531, 0.5889], ["Hf", 0.6852, 0.9676, 0.5206], ["Ta", 0.6131, 0.0735, 0.7228], ["O", 0.5779, 0.0419, 0.8867], ["O", 0.1726, 0.8588, 0.8098], ["O", 0.6032, 0.4452, 0.6465], ["O", 0.0536, 0.2989, 0.3761], ["O", 0.866, 0.0442, 0.3466], ["O", 0.0054, 0.6037, 0.8165], ["Ta", 0.1858, 0.7369, 0.6656], ["O", 0.0248, 0.8715, 0.5416], ["O", 0.4809, 0.0532, 0.7791], ["O", 0.736, 0.455, 0.5441], ["Ta", 0.612, 0.1752, 0.4331], ["O", 0.8173, 0.7337, 0.7128], ["O", 0.1808, 0.6854, 0.7361], ["Ta", 0.691, 0.4368, 0.7875], ["Ta", 0.9191, 0.9368, 0.5675], ["Ta", 0.9771, 0.9032, 0.6873], ["O", 0.3339, 0.1773, 0.7858], ["O", 0.3248, 0.4496, 0.6327], ["O", 0.9175, 0.3575, 0.549], ["Ta", 0.4307, 0.6325, 0.6077], ["Hf", 0.2661, 0.3679, 0.5], ["Ta", 0.8456, 0.2108, 0.6046], ["O", 0.7177, 0.2716, 0.7636], ["O", 0.9489, 0.123, 0.831], ["O", 0.5788, 0.8436, 0.4523], ["O", 0.333, 0.5377, 0.4394], ["O", 0.5418, 0.5294, 0.2792], ["Hf", 0.2587, 0.0829, 0.4232], ["O", 0.5361, 0.417, 0.7598], ["O", 0.8631, 0.1668, 0.2518], ["O", 0.7778, 0.3338, 0.4488], ["O", 0.0493, 0.7304, 0.3085], ["O", 0.3346, 0.7046, 0.6443], ["O", 0.0221, 0.2739, 0.6393], ["O", 0.2234, 0.2849, 0.7151], ["O", 0.8201, 0.8312, 0.6263], ["O", 0.8098, 0.3582, 0.63], ["Hf", 0.884, 0.3849, 0.7062], ["O", 0.7051, 0.7672, 0.3592], ["O", 0.8605, 0.2805, 0.8582], ["O", 0.7664, 0.5936, 0.8301], ["O", 0.8141, 0.5028, 0.731], ["O", 0.493, 0.2214, 0.575], ["O", 0.5989, 0.0229, 0.2358], ["O", 0.3073, 0.939, 0.6952], ["Ta", 0.3947, 0.0913, 0.6262], ["O", 0.1982, 0.3099, 0.8228], ["O", 0.8476, 0.6246, 0.617], ["O", 0.2689, 0.7551, 0.4833], ["O", 0.8909, 0.0947, 0.5564], ["O", 0.6755, 0.0733, 0.586], ["Ta", 0.3596, 0.4954, 0.2702], ["O", 0.4527, 0.4004, 0.5138], ["O", 0.4653, 0.1988, 0.4185], ["Ta", 0.702, 0.6364, 0.6544], ["O", 0.9934, 0.7629, 0.9037], ["O", 0.1153, 0.6792, 0.5894], ["O", 0.0971, 0.3969, 0.4723], ["O", 0.3311, 0.8565, 0.2702], ["O", 0.2949, 0.1678, 0.6454], ["O", 0.3018, 0.925, 0.5905], ["O", 0.1204, 0.991, 0.7356], ["O", 0.7714, 0.8495, 0.5243], ["O", 0.7864, 0.1717, 0.684], ["Ta", 0.6952, 0.7076, 0.2905], ["Ta", 0.4972, 0.8475, 0.2627], ["O", 0.5259, 0.8491, 0.3328], ["Ta", 0.6795, 0.1778, 0.8368], ["O", 0.1572, 0.506, 0.8426], ["Hf", 0.4051, 0.707, 0.487], ["H", 0.6993, 0.0795, 0.2371], ["H", 0.9379, 0.178, 0.2305], ["H", 0.9605, 0.7225, 0.2913], ["H", 0.8736, 0.1322, 0.2856], ["H", 0.3879, 0.471, 0.8747], ["H", 0.4917, 0.959, 0.8843], ["H", 0.2105, 0.7991, 0.9008], ["H", 0.5356, 0.5299, 0.8545]]}, "structure_after_r2scan": {"lattice_angstrom": [[11.424, 0.0, 0.0], [-5.712, 9.894, 0.0], [0.0, 0.0, 25.374]], "sites_fractional": [["W", 0.2348, 0.6646, 0.0654], ["Se", 0.9006, 0.3318, 0.9986], ["Se", 0.9007, 0.3312, 0.1303], ["W", 0.4014, 0.9993, 0.0653], ["Se", 0.069, 0.6645, 0.9998], ["Se", 0.0674, 0.6646, 0.1311], ["W", 0.2345, 0.1648, 0.0644], ["Se", 0.9011, 0.8321, 0.9991], ["Se", 0.9007, 0.8318, 0.1307], ["W", 0.4, 0.4972, 0.0644], ["Se", 0.0679, 0.1651, 0.9984], ["Se", 0.0679, 0.1653, 0.1303], ["W", 0.5688, 0.8315, 0.065], ["Se", 0.2339, 0.4989, 0.9986], ["Se", 0.2333, 0.4968, 0.1303], ["W", 0.5684, 0.3326, 0.064], ["Se", 0.2341, 0.9971, 0.9989], ["Se", 0.2339, 0.9986, 0.1308], ["W", 0.7348, 0.665, 0.0645], ["Se", 0.4007, 0.3312, 0.9982], ["Se", 0.4022, 0.3312, 0.1298], ["W", 0.9016, 0.9985, 0.0643], ["Se", 0.5676, 0.6647, 0.9988], ["Se", 0.5673, 0.6628, 0.1302], ["W", 0.734, 0.1648, 0.0644], ["Se", 0.4019, 0.8321, 1.0], ["Se", 0.4025, 0.8324, 0.1311], ["W", 0.9012, 0.4983, 0.0648], ["Se", 0.567, 0.1651, 0.9989], ["Se", 0.5686, 0.1672, 0.1304], ["W", 0.0674, 0.8312, 0.0649], ["Se", 0.7358, 0.4994, 0.9983], ["Se", 0.7343, 0.4983, 0.1304], ["W", 0.0674, 0.3316, 0.0643], ["Se", 0.7344, 0.9979, 0.9985], ["Se", 0.7365, 0.9989, 0.1298], ["Ta", 0.2237, 0.8022, 0.329], ["Ta", 0.9476, 0.7313, 0.8358], ["O", 0.2687, 0.954, 0.3694], ["O", 0.022, 0.5181, 0.4089], ["O", 0.8518, 0.7156, 0.2726], ["O", 0.2261, 0.9802, 0.4819], ["O", 0.3819, 0.5362, 0.7567], ["O", 0.5316, 0.1412, 0.6727], ["Ta", 0.0242, 0.3171, 0.8249], ["Ta", 0.9509, 0.4445, 0.4743], ["O", 0.0144, 0.5409, 0.6623], ["Ta", 0.2762, 0.0018, 0.7628], ["O", 0.2438, 0.6669, 0.3646], ["O", 0.9936, 0.3466, 0.7577], ["O", 0.1844, 0.2208, 0.4449], ["Ta", 0.3254, 0.3475, 0.7736], ["O", 0.7018, 0.0517, 0.7887], ["Ta", 0.5646, 0.4155, 0.568], ["O", 0.98, 0.6008, 0.5115], ["O", 0.6156, 0.3037, 0.846], ["O", 0.5408, 0.8919, 0.7072], ["Hf", 0.1625, 0.8196, 0.5282], ["Ta", 0.1753, 0.2609, 0.638], ["Ta", 0.4924, 0.7245, 0.748], ["O", 0.546, 0.6748, 0.6757], ["O", 0.5094, 0.7952, 0.5556], ["O", 0.3224, 0.5516, 0.5432], ["Ta", 0.8226, 0.9648, 0.7929], ["O", 0.6283, 0.0854, 0.3822], ["O", 0.9097, 0.8717, 0.8161], ["Ta", 0.1751, 0.4864, 0.3936], ["O", 0.6439, 0.788, 0.7893], ["O", 0.0578, 0.0145, 0.3883], ["O", 0.4384, 0.4476, 0.8529], ["O", 0.5773, 0.0661, 0.4907], ["O", 0.8792, 0.9975, 0.7256], ["O", 0.2678, 0.4619, 0.3349], ["Ta", 0.9807, 0.1211, 0.4018], ["O", 0.8286, 0.0487, 0.4489], ["O", 0.275, 0.3544, 0.2305], ["Hf", 0.6728, 0.9297, 0.384], ["O", 0.5816, 0.603, 0.5857], ["O", 0.3825, 0.7552, 0.7945], ["O", 0.2516, 0.7649, 0.8837], ["O", 0.028, 0.0438, 0.6343], ["O", 0.1809, 0.2512, 0.5631], ["O", 0.0528, 0.8059, 0.665], ["O", 0.6575, 0.8163, 0.2513], ["O", 0.3858, 0.6532, 0.2394], ["Ta", 0.194, 0.677, 0.8171], ["Ta", 0.9173, 0.5297, 0.5896], ["Hf", 0.6779, 0.968, 0.5203], ["Ta", 0.6046, 0.0718, 0.7222], ["O", 0.5686, 0.037, 0.886], ["O", 0.1667, 0.8583, 0.8085], ["O", 0.5913, 0.4416, 0.6463], ["O", 0.0429, 0.2999, 0.3779], ["O", 0.8536, 0.0477, 0.3473], ["O", 0.0004, 0.6039, 0.8129], ["Ta", 0.1773, 0.7348, 0.6667], ["O", 0.0151, 0.8677, 0.5447], ["O", 0.4727, 0.0512, 0.7777], ["O", 0.7278, 0.4527, 0.5435], ["Ta", 0.6016, 0.1763, 0.4352], ["O", 0.8085, 0.7308, 0.7132], ["O", 0.1771, 0.6821, 0.7361], ["Ta", 0.6787, 0.4317, 0.7869], ["Ta", 0.9095, 0.9349, 0.5685], ["Ta", 0.9677, 0.9019, 0.688], ["O", 0.3275, 0.1779, 0.7844], ["O", 0.3149, 0.449, 0.6332], ["O", 0.9113, 0.3597, 0.5503], ["Ta", 0.4239, 0.6326, 0.6078], ["Hf", 0.2575, 0.3653, 0.5002], ["Ta", 0.8375, 0.2107, 0.6046], ["O", 0.7077, 0.2671, 0.7632], ["O", 0.9391, 0.1198, 0.8315], ["O", 0.5704, 0.8452, 0.4524], ["O", 0.3289, 0.5362, 0.4395], ["O", 0.5452, 0.535, 0.2857], ["Hf", 0.247, 0.0788, 0.4202], ["O", 0.5273, 0.4195, 0.7584], ["O", 0.8628, 0.1713, 0.2509], ["O", 0.7734, 0.3307, 0.4491], ["O", 0.0539, 0.7301, 0.309], ["O", 0.3271, 0.7044, 0.644], ["O", 0.014, 0.2723, 0.6397], ["O", 0.2153, 0.2844, 0.7154], ["O", 0.8108, 0.8281, 0.6271], ["O", 0.8014, 0.3574, 0.6308], ["Hf", 0.8762, 0.3822, 0.7068], ["O", 0.6988, 0.7699, 0.3619], ["O", 0.8499, 0.278, 0.8583], ["O", 0.7574, 0.5876, 0.8298], ["O", 0.8018, 0.4974, 0.7301], ["O", 0.4836, 0.221, 0.5742], ["O", 0.6033, 0.0214, 0.2333], ["O", 0.2981, 0.9366, 0.6942], ["Ta", 0.3857, 0.0898, 0.6251], ["O", 0.1882, 0.3065, 0.8232], ["O", 0.8372, 0.6211, 0.6172], ["O", 0.2614, 0.7502, 0.4847], ["O", 0.883, 0.0945, 0.5572], ["O", 0.6672, 0.072, 0.5863], ["Ta", 0.3628, 0.4943, 0.2713], ["O", 0.4454, 0.4007, 0.5132], ["O", 0.4543, 0.2002, 0.4224], ["Ta", 0.6926, 0.6326, 0.6552], ["O", 0.9879, 0.7546, 0.9021], ["O", 0.1077, 0.6789, 0.5907], ["O", 0.0925, 0.3999, 0.4738], ["O", 0.3299, 0.8541, 0.2666], ["O", 0.2854, 0.1656, 0.6452], ["O", 0.2938, 0.9271, 0.5875], ["O", 0.1136, 0.9921, 0.7349], ["O", 0.7627, 0.848, 0.5249], ["O", 0.7784, 0.1701, 0.6835], ["Ta", 0.6976, 0.711, 0.2941], ["Ta", 0.494, 0.8474, 0.2591], ["O", 0.5185, 0.8512, 0.3306], ["Ta", 0.6686, 0.1728, 0.8371], ["O", 0.1483, 0.5039, 0.8436], ["Hf", 0.3988, 0.7045, 0.4872], ["H", 0.7039, 0.0822, 0.2356], ["H", 0.9285, 0.1671, 0.2283], ["H", 0.9409, 0.7217, 0.2878], ["H", 0.8708, 0.1355, 0.2848], ["H", 0.3851, 0.4505, 0.8819], ["H", 0.4841, 0.953, 0.8899], ["H", 0.1954, 0.7901, 0.9039], ["H", 0.5293, 0.5233, 0.8568]]}, "definitions": "The barrier for holes is the channel's valence edge less the insulator's, and that for electrons is the insulator's conduction edge less the channel's. By our own rule, the glass's valence edge passes over one filled level for every 20 anions, which in oxides usually puts it 0.2 to 0.7 eV under the highest, and with nitrogen can put it further. Its conduction edge passes over up to as many empty levels that are spread over fewer than ten atoms.", "run_times": ["r²SCAN and HSE06 on the channel in our DFT code, 2 runs (3 to 12 atoms): 24 to 45 s each on 16 vCPUs (AMD EPYC, Intel Xeon).", "melt, quench and vibrations of the glass with PET-MAD, 6 runs (102 atoms): 1,448 to 2,273 s each on 4 vCPUs (AMD EPYC).", "r²SCAN relaxation of the glass in our DFT code, 6 runs (102 atoms): 154 to 651 s each on 16 vCPUs (AMD EPYC, Intel Xeon).", "levels of the glass in our DFT code, once with HSE06 and twice with dielectric-dependent PBE0, 6 runs (102 atoms): 283 to 591 s each on 16 vCPUs (AMD EPYC, Intel Xeon).", "melt and quench of the film with PET-MAD, 16 runs (131 atoms): 1,069 to 2,166 s each on 4 vCPUs (AMD EPYC, Intel Xeon).", "relaxation of the sheet on the film with PET-MAD and D3, 16 runs (167 atoms): 312 to 773 s each on 4 vCPUs (AMD EPYC, Intel Xeon).", "r²SCAN+rVV10 relaxation of the stack in our DFT code, 16 runs (167 atoms): 87 to 355 s each on 16 vCPUs (AMD EPYC, Intel Xeon)."]}